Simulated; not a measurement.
{"formula": "Cu2HgSiTe3S", "space_group": "Cm", "property": "band gap", "method": {"name": "HSE06, without phonons or spin–orbit coupling, but for the values that name the coupling", "program": "dft", "known_error": "In our tests on 80 compounds of Cu or Ag, HSE06 missed the measured gap by 0.35 eV on average, and was usually too narrow."}, "notes": ["The change that spin–orbit coupling makes to the gap is from HSE06 made self-consistent with it.", "Coordinates of k are in the reciprocal axes of the conventional cell.", "The remaining notes are on the crystal's structure and ground state.", "The ground state's two gaps alone don't show whether spin–orbit coupling has inverted the bands."], "structure": {"cell": {"a": 8.411, "b": 8.466, "c": 7.002, "beta": 125.91}, "sites": [["Cu", "4b", 0, 0.2233, 0], ["Hg", "2a", 0.5018, 0, 0.4775], ["Si", "2a", 0.0093, 0, 0.455], ["Te", "2a", 0.6353, 0, 0.1895], ["Te", "4b", 0.1296, 0.2261, 0.7465], ["S", "2a", 0.0992, 0, 0.2227]], "relaxed_in": "r²SCAN+rVV10", "starting_structure": "a calculated one from the Open Quantum Materials Database"}, "values": {"band_gap_eV": 0.79, "gap_type": "indirect", "valence_top_at": "Γ", "conduction_bottom_at": "zone-boundary point k = (1, 0, −0.5)", "least_direct_gap_eV": 0.91, "least_direct_gap_at": "Γ", "band_gap_with_spin_orbit_eV": 0.68, "least_direct_gap_with_spin_orbit_eV": 0.8}, "ground_state": {"method": "r²SCAN+rVV10", "program": "dft", "energy_above_hull_meV_per_atom": 45, "band_gap_eV": 0.22, "band_gap_with_spin_orbit_eV": 0.16, "magnetic_order": "none"}, "run_times": {"this_property": ["HSE06 single point with band energies, 3 runs (8 atoms): from 26 s (75 k-points, bands at 2 k-points) to 45 s (75 k-points, bands at 5 k-points) on 16 vCPUs (AMD EPYC), summing to 1.7 min.", "HSE06 single point, 2 runs (8 atoms): 51 s (48 k-points) and 67 s (75 k-points) on 16 vCPUs (AMD EPYC).", "HSE06 single point (8 atoms, 48 k-points): 17 s on 16 vCPUs (AMD EPYC).", "HSE06+SOC single point with band energies, 4 runs (8 atoms, 48 k-points): from 4.1 min (bands at 2 k-points) to 23 min (bands at 15 k-points) on 16 vCPUs, summing to 44 min.", "Together these used 13 vCPU-hours."]}}